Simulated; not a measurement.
{"material": "amorphous Al₁O₁.₂₉N₀.₁₄ on AlGaAs₂", "family": "amorphous insulators on silicon, germanium and other cubic channels", "design": {"channel": "AlGaAs2", "host": "Al", "guest": null, "share": 0.4, "nitrogen": 0.1}, "what": "one periodic stack of amorphous Al₁O₁.₂₉N₀.₁₄ and AlGaAs₂(001), with two interfaces", "formula": "Al90Ga24As40N10O96", "method": "A stack is periodic, with two abrupt interfaces on AlGaAs₂(001), and has no native oxide, interlayer, hydrogen or fixed charge. Both of the channel's faces end in Al and Ga. The insulator has just enough extra anions to take the electrons of the faces' cut bonds. The channel is an unstrained, ordered cell of eight atoms, and not a random alloy. The insulator was melted and quenched between the faces by the learned potential PET-MAD, with every mass set to 25 u, under restraints that keep the channel whole, its back bonds free of anions, the anions apart and the film unpolarised. Then r²SCAN relaxed it for up to about eight steps at one k-point, with the channel's inner planes held, and lined up the two sides by the potentials at their atoms. The insulator's edges are medians over 6 cells of the glass alone, which PET-MAD quenched and r²SCAN relaxed. They are from PBE0 with 1/ε∞ of exact exchange, in one snapshot of PET-MAD's zero-point and 300 K vibrations. The channel's edges are HSE06's at r²SCAN's lattice, with the valence edge raised as spin–orbit coupling raises r²SCAN's. The code is our DFT code, but for the channel's lattice and spin–orbit shift and the glass's ε∞, which are VASP's.", "check_against_measurements": {"summary": "This method failed its check, against internal photoemission from one group on 12 channels and photoemission from seven groups on silicon. Between channels, a change in the insulator's conduction edge over the channel's valence edge was 0.68 eV off (root mean square), where 0.5 was allowed and predicting no change gives 0.70. A change of insulator was 0.69 eV off for electrons, against 0.64, and 0.87 for holes, against 0.92. Without silica, both were about twice as far off as predicting no change. Against internal photoemission, the conduction edges of insulators other than silica lay 0.5 eV too low on silicon, on average, and 0.5 eV too high on germanium. Barriers for holes were 0.7 eV too high on average, and Al₂O₃'s and HfO₂'s on silicon 0.9 to 2.3 eV too high. Nine of the alloy channels weren't compared, SiGe among them. The channel's gap, which the barrier for electrons subtracts, is unchecked, as are the density, the permittivity and the bonds.", "properties": {}}, "caveats": ["The potential feels no long-range field, and it sets where the ions near the interface end up, and so the interface's dipole. Melting eight pairs again in r²SCAN moved their mean barriers by up to 0.7 eV, and the standard errors leave that out.", "A stack has a gap if r²SCAN gives it over 0.3 eV at its one k-point. The others are averaged in, and the mean is unsound if they are the majority.", "By our own rule, a cell is partly crystallised if its cations' strongest Bragg peak is over half a perfect crystal's. Glassy ones have 0.15 to 0.4 of it, and some lie between.", "The hybrid's gaps of these glasses can miss those of real films by about 2 eV either way. Silica's is 9.9 eV against a measured 8.9 (Afanas'ev and Stesmans, 2000)."], "this_stack": {"electron_barrier_ev": 1.03, "hole_barrier_ev": 3.712, "r2scan_gap_at_one_k_point_ev": 2.066}, "mean_of_all_stacks": {"electron_barrier_ev": 1.257, "hole_barrier_ev": 3.487, "percent_with_a_gap": 100.0}, "partly_crystallised": false, "strongest_bragg_peak_of_the_cations": 0.184, "mean_atom_of_the_channel_faces": {"bonds_to_insulator_anions": 2.0, "bonds_to_insulator_cations": 0.438, "bonds_along_the_face": 0.0, "share_with_under_four_bonds": 0.0}, "largest_force_left_ev_angstrom": 0.092, "quench_ps": 13.8, "structure_from_learned_potential": {"lattice_angstrom": [[11.347, 0.0, 0.0], [0.0, 11.347, 0.0], [0.0, 0.0, 31.524]], "sites_fractional": [["Al", 0.9625, 0.9782, 0.4553], ["Ga", 0.2819, 0.2671, 0.4432], ["Al", 0.9927, 0.4741, 0.4603], ["Ga", 0.238, 0.7723, 0.4486], ["Al", 0.5043, 0.9517, 0.4529], ["Ga", 0.7563, 0.2963, 0.4512], ["Al", 0.475, 0.4884, 0.4578], ["Ga", 0.7956, 0.7436, 0.4415], ["As", 0.1279, 0.3756, 0.4077], ["As", 0.3942, 0.1139, 0.4074], ["As", 0.1154, 0.8943, 0.4049], ["As", 0.366, 0.6263, 0.4097], ["As", 0.6162, 0.3944, 0.4065], ["As", 0.864, 0.1313, 0.4104], ["As", 0.6373, 0.8573, 0.4039], ["As", 0.9072, 0.6068, 0.4012], ["Al", 0.9978, 0.2468, 0.3626], ["Ga", 0.2546, 0.0064, 0.3607], ["Al", 0.0068, 0.7542, 0.3592], ["Ga", 0.2494, 0.5025, 0.3611], ["Al", 0.5037, 0.2518, 0.3614], ["Ga", 0.7494, 0.002, 0.3616], ["Al", 0.4978, 0.7442, 0.3613], ["Ga", 0.7544, 0.5053, 0.3604], ["As", 0.1246, 0.125, 0.315], ["As", 0.3754, 0.375, 0.315], ["As", 0.1246, 0.625, 0.315], ["As", 0.3754, 0.875, 0.315], ["As", 0.6246, 0.125, 0.315], ["As", 0.8754, 0.375, 0.315], ["As", 0.6246, 0.625, 0.315], ["As", 0.8754, 0.875, 0.315], ["Al", 0.0, 0.0, 0.27], ["Ga", 0.25, 0.25, 0.27], ["Al", 0.0, 0.5, 0.27], ["Ga", 0.25, 0.75, 0.27], ["Al", 0.5, 0.0, 0.27], ["Ga", 0.75, 0.25, 0.27], ["Al", 0.5, 0.5, 0.27], ["Ga", 0.75, 0.75, 0.27], ["As", 0.1246, 0.375, 0.225], ["As", 0.3754, 0.125, 0.225], ["As", 0.1246, 0.875, 0.225], ["As", 0.3754, 0.625, 0.225], ["As", 0.6246, 0.375, 0.225], ["As", 0.8754, 0.125, 0.225], ["As", 0.6246, 0.875, 0.225], ["As", 0.8754, 0.625, 0.225], ["Al", 0.0, 0.25, 0.18], ["Ga", 0.25, 0.0, 0.18], ["Al", 0.0, 0.75, 0.18], ["Ga", 0.25, 0.5, 0.18], ["Al", 0.5, 0.25, 0.18], ["Ga", 0.75, 0.0, 0.18], ["Al", 0.5, 0.75, 0.18], ["Ga", 0.75, 0.5, 0.18], ["As", 0.1246, 0.125, 0.135], ["As", 0.3754, 0.375, 0.135], ["As", 0.1246, 0.625, 0.135], ["As", 0.3754, 0.875, 0.135], ["As", 0.6246, 0.125, 0.135], ["As", 0.8754, 0.375, 0.135], ["As", 0.6246, 0.625, 0.135], ["As", 0.8754, 0.875, 0.135], ["Al", 0.0044, 0.0017, 0.0865], ["Ga", 0.247, 0.2493, 0.0884], ["Al", 0.0003, 0.5036, 0.0884], ["Ga", 0.2373, 0.7589, 0.0879], ["Al", 0.4935, 0.0107, 0.0934], ["Ga", 0.7459, 0.2555, 0.0898], ["Al", 0.5004, 0.4985, 0.0908], ["Ga", 0.7583, 0.7462, 0.0921], ["As", 0.1082, 0.3638, 0.0419], ["As", 0.3921, 0.1402, 0.0431], ["As", 0.1328, 0.8917, 0.0336], ["As", 0.3589, 0.6165, 0.0514], ["As", 0.6368, 0.3913, 0.0436], ["As", 0.8688, 0.1311, 0.0448], ["As", 0.6202, 0.877, 0.0578], ["As", 0.8934, 0.6459, 0.0426], ["Al", 0.9646, 0.2597, 0.9921], ["Ga", 0.3344, 0.975, 0.9974], ["Al", 0.96, 0.8091, 0.9904], ["Ga", 0.2488, 0.482, 0.0052], ["Al", 0.4889, 0.3019, 0.9985], ["Ga", 0.732, 0.9974, 0.0112], ["Al", 0.5085, 0.7351, 0.019], ["Ga", 0.7502, 0.5411, 0.0006], ["O", 0.5333, 0.6411, 0.8343], ["Al", 0.2417, 0.4665, 0.825], ["O", 0.5268, 0.9135, 0.8279], ["O", 0.2017, 0.5598, 0.6667], ["O", 0.5588, 0.1213, 0.879], ["O", 0.9553, 0.7768, 0.5639], ["O", 0.8015, 0.0377, 0.7478], ["O", 0.7184, 0.6071, 0.7175], ["Al", 0.7893, 0.7859, 0.572], ["N", 0.8428, 0.2953, 0.6307], ["O", 0.8188, 0.4306, 0.5614], ["O", 0.3173, 0.8024, 0.8138], ["O", 0.6213, 0.8095, 0.9243], ["Al", 0.0031, 0.3116, 0.846], ["Al", 0.8439, 0.2947, 0.5323], ["O", 0.6895, 0.2175, 0.7107], ["Al", 0.0338, 0.8078, 0.7058], ["O", 0.9181, 0.5593, 0.6432], ["Al", 0.0003, 0.2937, 0.6092], ["Al", 0.3415, 0.8349, 0.5188], ["Al", 0.5268, 0.0923, 0.9315], ["O", 0.6306, 0.8331, 0.5924], ["O", 0.3031, 0.0437, 0.8552], ["Al", 0.9977, 0.0887, 0.9116], ["O", 0.3314, 0.8554, 0.7012], ["Al", 0.1023, 0.1709, 0.5223], ["Al", 0.7534, 0.3866, 0.8323], ["Al", 0.4247, 0.4034, 0.7516], ["N", 0.7791, 0.5756, 0.9387], ["Al", 0.9988, 0.8676, 0.8863], ["Al", 0.8782, 0.0393, 0.8427], ["O", 0.9567, 0.9171, 0.8226], ["O", 0.266, 0.4652, 0.5392], ["N", 0.9872, 0.3603, 0.7917], ["O", 0.9978, 0.0568, 0.5054], ["O", 0.4577, 0.6612, 0.9309], ["O", 0.8645, 0.3708, 0.8723], ["Al", 0.0105, 0.5179, 0.7786], ["Al", 0.4884, 0.8013, 0.6972], ["Al", 0.5451, 0.3542, 0.9072], ["Al", 0.9362, 0.0658, 0.7279], ["Al", 0.3108, 0.827, 0.7564], ["N", 0.8716, 0.3827, 0.482], ["Al", 0.0404, 0.267, 0.7487], ["O", 0.8318, 0.1543, 0.5631], ["O", 0.3995, 0.3611, 0.4756], ["N", 0.4212, 0.9202, 0.5572], ["Al", 0.6315, 0.6626, 0.5134], ["O", 0.1407, 0.3879, 0.8627], ["O", 0.988, 0.7712, 0.9358], ["O", 0.4213, 0.6698, 0.5815], ["Al", 0.3581, 0.555, 0.6729], ["O", 0.5853, 0.238, 0.6305], ["Al", 0.7441, 0.9166, 0.931], ["O", 0.5287, 0.2444, 0.9478], ["O", 0.2832, 0.0183, 0.6212], ["O", 0.4115, 0.4323, 0.889], ["O", 0.8481, 0.7194, 0.868], ["Al", 0.6127, 0.9384, 0.5402], ["Al", 0.2507, 0.7401, 0.8591], ["Al", 0.3432, 0.3229, 0.5277], ["N", 0.1377, 0.8343, 0.7538], ["O", 0.1674, 0.5158, 0.7799], ["O", 0.2384, 0.5864, 0.8625], ["O", 0.9991, 0.5319, 0.9121], ["O", 0.416, 0.1813, 0.5402], ["O", 0.4626, 0.455, 0.6547], ["O", 0.7469, 0.0962, 0.8232], ["O", 0.3155, 0.8249, 0.8988], ["O", 0.4477, 0.3904, 0.5694], ["O", 0.5068, 0.5624, 0.5078], ["O", 0.9353, 0.2136, 0.7112], ["O", 0.6878, 0.2576, 0.5074], ["O", 0.0232, 0.9644, 0.6996], ["Al", 0.5886, 0.5344, 0.6814], ["Al", 0.0432, 0.8014, 0.802], ["N", 0.2018, 0.7663, 0.5078], ["O", 0.1941, 0.0913, 0.5568], ["Al", 0.7425, 0.7586, 0.7302], ["O", 0.3327, 0.996, 0.769], ["O", 0.4791, 0.655, 0.6797], ["O", 0.7812, 0.9252, 0.5449], ["O", 0.6147, 0.3969, 0.8583], ["Al", 0.2196, 0.228, 0.6743], ["O", 0.6196, 0.6525, 0.9952], ["O", 0.102, 0.7795, 0.8546], ["Al", 0.9771, 0.8372, 0.6155], ["O", 0.2391, 0.529, 0.9462], ["O", 0.0065, 0.9843, 0.5965], ["Al", 0.408, 0.5382, 0.554], ["Al", 0.5535, 0.7673, 0.8034], ["O", 0.873, 0.3659, 0.9711], ["Al", 0.4291, 0.1157, 0.7483], ["N", 0.8716, 0.978, 0.8986], ["Al", 0.6191, 0.6376, 0.9382], ["O", 0.573, 0.0336, 0.4926], ["Al", 0.7141, 0.4523, 0.7531], ["O", 0.3859, 0.4091, 0.9837], ["O", 0.9601, 0.6617, 0.7964], ["Al", 0.3577, 0.9857, 0.6696], ["Al", 0.8388, 0.5373, 0.5188], ["O", 0.7647, 0.5242, 0.8035], ["O", 0.6564, 0.0297, 0.9573], ["O", 0.7233, 0.3117, 0.7847], ["O", 0.5593, 0.1112, 0.7803], ["Al", 0.1374, 0.0642, 0.6083], ["O", 0.7107, 0.7623, 0.7865], ["O", 0.0125, 0.2704, 0.5513], ["O", 0.3767, 0.8728, 0.4662], ["Al", 0.0768, 0.588, 0.632], ["Al", 0.5984, 0.0572, 0.8323], ["O", 0.2447, 0.0831, 0.6984], ["O", 0.8256, 0.832, 0.627], ["O", 0.2145, 0.2523, 0.4987], ["Al", 0.7177, 0.1634, 0.6038], ["Al", 0.4045, 0.5144, 0.9385], ["O", 0.0203, 0.5445, 0.7225], ["O", 0.8249, 0.4257, 0.7144], ["O", 0.1097, 0.977, 0.9075], ["O", 0.4718, 0.7813, 0.7549], ["Al", 0.5711, 0.1633, 0.5233], ["Al", 0.9006, 0.6575, 0.9143], ["Al", 0.117, 0.491, 0.5548], ["O", 0.0672, 0.1119, 0.761], ["Al", 0.8089, 0.456, 0.6172], ["O", 0.826, 0.8852, 0.9802], ["Al", 0.1732, 0.4879, 0.7198], ["O", 0.3867, 0.259, 0.7453], ["O", 0.4751, 0.8841, 0.6462], ["O", 0.0995, 0.1934, 0.6359], ["O", 0.4187, 0.8286, 0.9891], ["O", 0.4783, 0.0686, 0.6964], ["O", 0.1294, 0.6325, 0.5812], ["O", 0.6496, 0.835, 0.6947], ["O", 0.6849, 0.5061, 0.6412], ["Al", 0.8183, 0.289, 0.6879], ["Al", 0.8761, 0.5744, 0.6976], ["Al", 0.812, 0.6716, 0.8173], ["O", 0.7031, 0.0488, 0.6459], ["Al", 0.6014, 0.1408, 0.6745], ["O", 0.5662, 0.4545, 0.7345], ["Al", 0.6859, 0.8932, 0.6428], ["O", 0.9807, 0.1598, 0.8597], ["Al", 0.1592, 0.0037, 0.7371], ["Al", 0.072, 0.7049, 0.5343], ["O", 0.6166, 0.0848, 0.5686], ["Al", 0.4479, 0.822, 0.9328], ["Al", 0.8682, 0.4408, 0.9241], ["O", 0.7467, 0.6462, 0.5534], ["Al", 0.3474, 0.0588, 0.5684], ["O", 0.0608, 0.7564, 0.6526], ["Al", 0.9022, 0.0193, 0.5505], ["Al", 0.4728, 0.8102, 0.596], ["O", 0.5882, 0.8062, 0.5094], ["O", 0.0271, 0.1825, 0.9518], ["O", 0.5695, 0.4777, 0.9399], ["O", 0.1512, 0.3278, 0.713], ["Al", 0.4918, 0.4976, 0.8445], ["N", 0.3902, 0.0059, 0.9409], ["O", 0.8927, 0.7427, 0.7155], ["O", 0.7425, 0.615, 0.4779], ["O", 0.0736, 0.4319, 0.6054], ["Al", 0.3717, 0.95, 0.8224], ["Al", 0.459, 0.331, 0.6222], ["O", 0.8899, 0.851, 0.4683], ["Al", 0.1495, 0.5073, 0.9017], ["O", 0.3304, 0.4992, 0.7243], ["Al", 0.7114, 0.1567, 0.7664], ["Al", 0.2681, 0.9805, 0.9027], ["N", 0.0108, 0.5588, 0.5126], ["O", 0.3897, 0.4427, 0.8064], ["O", 0.3328, 0.2604, 0.64]]}, "structure_after_r2scan": {"lattice_angstrom": [[11.347, 0.0, 0.0], [0.0, 11.347, 0.0], [0.0, 0.0, 31.524]], "sites_fractional": [["Al", 0.9591, 0.9735, 0.4538], ["Ga", 0.2775, 0.2622, 0.442], ["Al", 0.9872, 0.4696, 0.4594], ["Ga", 0.2353, 0.7678, 0.4472], ["Al", 0.4969, 0.9505, 0.4511], ["Ga", 0.7515, 0.2897, 0.4501], ["Al", 0.4708, 0.4822, 0.4566], ["Ga", 0.7888, 0.7395, 0.4413], ["As", 0.1254, 0.3736, 0.4072], ["As", 0.391, 0.112, 0.4064], ["As", 0.1139, 0.892, 0.4044], ["As", 0.3634, 0.6229, 0.4092], ["As", 0.6139, 0.3914, 0.4058], ["As", 0.8609, 0.1281, 0.4099], ["As", 0.6341, 0.8552, 0.4037], ["As", 0.9041, 0.6051, 0.4011], ["Al", 0.9957, 0.2446, 0.3624], ["Ga", 0.2524, 0.0043, 0.36], ["Al", 0.0049, 0.7526, 0.3592], ["Ga", 0.2474, 0.5001, 0.3604], ["Al", 0.5019, 0.2503, 0.3608], ["Ga", 0.7472, 0.999, 0.3611], ["Al", 0.4955, 0.7421, 0.361], ["Ga", 0.7526, 0.5034, 0.36], ["As", 0.1246, 0.125, 0.315], ["As", 0.3754, 0.375, 0.315], ["As", 0.1246, 0.625, 0.315], ["As", 0.3754, 0.875, 0.315], ["As", 0.6246, 0.125, 0.315], ["As", 0.8754, 0.375, 0.315], ["As", 0.6246, 0.625, 0.315], ["As", 0.8754, 0.875, 0.315], ["Al", 0.0, 0.0, 0.27], ["Ga", 0.25, 0.25, 0.27], ["Al", 0.0, 0.5, 0.27], ["Ga", 0.25, 0.75, 0.27], ["Al", 0.5, 0.0, 0.27], ["Ga", 0.75, 0.25, 0.27], ["Al", 0.5, 0.5, 0.27], ["Ga", 0.75, 0.75, 0.27], ["As", 0.1246, 0.375, 0.225], ["As", 0.3754, 0.125, 0.225], ["As", 0.1246, 0.875, 0.225], ["As", 0.3754, 0.625, 0.225], ["As", 0.6246, 0.375, 0.225], ["As", 0.8754, 0.125, 0.225], ["As", 0.6246, 0.875, 0.225], ["As", 0.8754, 0.625, 0.225], ["Al", 0.0, 0.25, 0.18], ["Ga", 0.25, 0.0, 0.18], ["Al", 0.0, 0.75, 0.18], ["Ga", 0.25, 0.5, 0.18], ["Al", 0.5, 0.25, 0.18], ["Ga", 0.75, 0.0, 0.18], ["Al", 0.5, 0.75, 0.18], ["Ga", 0.75, 0.5, 0.18], ["As", 0.1246, 0.125, 0.135], ["As", 0.3754, 0.375, 0.135], ["As", 0.1246, 0.625, 0.135], ["As", 0.3754, 0.875, 0.135], ["As", 0.6246, 0.125, 0.135], ["As", 0.8754, 0.375, 0.135], ["As", 0.6246, 0.625, 0.135], ["As", 0.8754, 0.875, 0.135], ["Al", 0.0056, 0.9991, 0.086], ["Ga", 0.248, 0.2476, 0.0882], ["Al", 0.0013, 0.5014, 0.0877], ["Ga", 0.2387, 0.7568, 0.088], ["Al", 0.495, 0.0089, 0.0928], ["Ga", 0.7481, 0.2525, 0.0897], ["Al", 0.5026, 0.4953, 0.0903], ["Ga", 0.759, 0.7453, 0.0919], ["As", 0.1073, 0.3587, 0.0409], ["As", 0.3909, 0.136, 0.0418], ["As", 0.1341, 0.8868, 0.0324], ["As", 0.3585, 0.6121, 0.0512], ["As", 0.6376, 0.3858, 0.0425], ["As", 0.8683, 0.126, 0.0439], ["As", 0.6185, 0.872, 0.0568], ["As", 0.8928, 0.6432, 0.0415], ["Al", 0.9653, 0.2514, 0.9907], ["Ga", 0.333, 0.9682, 0.9962], ["Al", 0.9595, 0.8026, 0.9892], ["Ga", 0.2491, 0.4777, 0.0046], ["Al", 0.4882, 0.2957, 0.9975], ["Ga", 0.7313, 0.9916, 0.0103], ["Al", 0.5074, 0.729, 0.0176], ["Ga", 0.7494, 0.5359, 0.9997], ["O", 0.5295, 0.6303, 0.8319], ["Al", 0.2379, 0.4571, 0.8236], ["O", 0.5233, 0.9029, 0.826], ["O", 0.1956, 0.549, 0.6653], ["O", 0.5565, 0.1111, 0.8777], ["O", 0.9498, 0.769, 0.5628], ["O", 0.795, 0.0284, 0.7453], ["O", 0.7123, 0.5973, 0.7161], ["Al", 0.7833, 0.7793, 0.5708], ["N", 0.8366, 0.286, 0.6292], ["O", 0.8128, 0.4232, 0.5601], ["O", 0.3126, 0.7921, 0.8121], ["O", 0.6205, 0.8025, 0.9226], ["Al", 1.0, 0.3016, 0.8448], ["Al", 0.8385, 0.2877, 0.5308], ["O", 0.6829, 0.208, 0.7091], ["Al", 0.028, 0.7974, 0.7044], ["O", 0.9121, 0.5493, 0.6419], ["Al", 0.9942, 0.2849, 0.6078], ["Al", 0.3385, 0.8276, 0.5173], ["Al", 0.5254, 0.0848, 0.9305], ["O", 0.625, 0.8259, 0.5913], ["O", 0.2993, 0.0332, 0.8532], ["Al", 0.9951, 0.0784, 0.9102], ["O", 0.3264, 0.8461, 0.6997], ["Al", 0.0974, 0.1639, 0.5211], ["Al", 0.7507, 0.376, 0.831], ["Al", 0.4194, 0.3936, 0.7503], ["N", 0.7779, 0.5677, 0.9376], ["Al", 0.996, 0.8577, 0.8847], ["Al", 0.875, 0.0288, 0.8415], ["O", 0.9541, 0.9068, 0.8214], ["O", 0.2596, 0.4574, 0.5377], ["N", 0.9838, 0.3496, 0.7905], ["O", 0.9928, 0.0503, 0.5042], ["O", 0.4565, 0.6537, 0.9296], ["O", 0.8619, 0.3618, 0.871], ["Al", 0.0067, 0.5071, 0.7774], ["Al", 0.4832, 0.792, 0.6958], ["Al", 0.5431, 0.3465, 0.9061], ["Al", 0.9303, 0.0561, 0.7258], ["Al", 0.3055, 0.8169, 0.7548], ["N", 0.867, 0.3765, 0.4805], ["Al", 0.0355, 0.2561, 0.7473], ["O", 0.8256, 0.147, 0.5614], ["O", 0.3943, 0.3551, 0.4738], ["N", 0.4174, 0.9138, 0.5558], ["Al", 0.6255, 0.6549, 0.5127], ["O", 0.1377, 0.3787, 0.8614], ["O", 0.9852, 0.7631, 0.9345], ["O", 0.4149, 0.6626, 0.5804], ["Al", 0.3521, 0.5459, 0.6718], ["O", 0.5799, 0.2304, 0.6289], ["Al", 0.7428, 0.9095, 0.9303], ["O", 0.5265, 0.2374, 0.9465], ["O", 0.2773, 0.0072, 0.6198], ["O", 0.4094, 0.4233, 0.8879], ["O", 0.847, 0.7091, 0.8663], ["Al", 0.6056, 0.931, 0.5391], ["Al", 0.2482, 0.7306, 0.858], ["Al", 0.3378, 0.3157, 0.5261], ["N", 0.1328, 0.8247, 0.7519], ["O", 0.1635, 0.5062, 0.7785], ["O", 0.2361, 0.5768, 0.8611], ["O", 0.9977, 0.5232, 0.9108], ["O", 0.4105, 0.1742, 0.5388], ["O", 0.4561, 0.4455, 0.6536], ["O", 0.7432, 0.0834, 0.8212], ["O", 0.3147, 0.8167, 0.897], ["O", 0.441, 0.3837, 0.5683], ["O", 0.5008, 0.5546, 0.5069], ["O", 0.9291, 0.2044, 0.7098], ["O", 0.6821, 0.2509, 0.506], ["O", 0.0164, 0.9538, 0.6976], ["Al", 0.5827, 0.525, 0.6802], ["Al", 0.0403, 0.791, 0.8007], ["N", 0.1986, 0.7583, 0.5064], ["O", 0.1888, 0.0843, 0.5558], ["Al", 0.7378, 0.7485, 0.7286], ["O", 0.3291, 0.9858, 0.7675], ["O", 0.4732, 0.6453, 0.6787], ["O", 0.7749, 0.9174, 0.5432], ["O", 0.6117, 0.3871, 0.8567], ["Al", 0.2144, 0.2177, 0.6728], ["O", 0.619, 0.6472, 0.9938], ["O", 0.0994, 0.7688, 0.8532], ["Al", 0.971, 0.8294, 0.6144], ["O", 0.2381, 0.5208, 0.9448], ["O", 1.0, 0.9768, 0.595], ["Al", 0.4008, 0.531, 0.5528], ["Al", 0.55, 0.7573, 0.8015], ["O", 0.8726, 0.356, 0.9695], ["Al", 0.4236, 0.1064, 0.7472], ["N", 0.8695, 0.9686, 0.8972], ["Al", 0.6178, 0.6299, 0.9371], ["O", 0.5677, 0.0269, 0.4915], ["Al", 0.709, 0.4422, 0.7519], ["O", 0.3859, 0.404, 0.9832], ["O", 0.9568, 0.6514, 0.7948], ["Al", 0.3518, 0.9765, 0.6682], ["Al", 0.8328, 0.5305, 0.5176], ["O", 0.7625, 0.5136, 0.8018], ["O", 0.6556, 0.0234, 0.956], ["O", 0.7193, 0.3013, 0.7833], ["O", 0.5542, 0.1017, 0.7791], ["Al", 0.1319, 0.0549, 0.607], ["O", 0.7071, 0.7515, 0.785], ["O", 0.0067, 0.2624, 0.5499], ["O", 0.3712, 0.8695, 0.4649], ["Al", 0.0708, 0.5784, 0.6306], ["Al", 0.5944, 0.0468, 0.8309], ["O", 0.2373, 0.0724, 0.6967], ["O", 0.8196, 0.8254, 0.6258], ["O", 0.2098, 0.2436, 0.4969], ["Al", 0.7129, 0.1559, 0.6025], ["Al", 0.4036, 0.5068, 0.9376], ["O", 0.0146, 0.5321, 0.7212], ["O", 0.8182, 0.4154, 0.7128], ["O", 0.1074, 0.9673, 0.9053], ["O", 0.4675, 0.7728, 0.7534], ["Al", 0.566, 0.156, 0.5222], ["Al", 0.899, 0.6486, 0.9131], ["Al", 0.1105, 0.4833, 0.5534], ["O", 0.0607, 0.1004, 0.7591], ["Al", 0.802, 0.4472, 0.6159], ["O", 0.8255, 0.8794, 0.9794], ["Al", 0.1677, 0.4769, 0.7184], ["O", 0.38, 0.2495, 0.7439], ["O", 0.4707, 0.876, 0.6451], ["O", 0.0943, 0.1848, 0.6343], ["O", 0.417, 0.8218, 0.9876], ["O", 0.4713, 0.0607, 0.6949], ["O", 0.1232, 0.6241, 0.58], ["O", 0.6446, 0.8251, 0.6933], ["O", 0.6787, 0.4977, 0.6398], ["Al", 0.8117, 0.279, 0.6865], ["Al", 0.8703, 0.5639, 0.6964], ["Al", 0.8089, 0.6614, 0.8159], ["O", 0.6964, 0.0409, 0.6445], ["Al", 0.5942, 0.1327, 0.6729], ["O", 0.5611, 0.4429, 0.7329], ["Al", 0.6794, 0.8854, 0.6417], ["O", 0.9772, 0.1497, 0.8581], ["Al", 0.1525, 0.9923, 0.7352], ["Al", 0.0676, 0.6981, 0.5331], ["O", 0.6109, 0.0775, 0.5674], ["Al", 0.4465, 0.8145, 0.9315], ["Al", 0.8665, 0.4323, 0.9232], ["O", 0.7416, 0.6395, 0.5523], ["Al", 0.3421, 0.0514, 0.5672], ["O", 0.0543, 0.7469, 0.6511], ["Al", 0.8956, 0.0119, 0.5488], ["Al", 0.4669, 0.8028, 0.5948], ["O", 0.5812, 0.7978, 0.5088], ["O", 0.0259, 0.1728, 0.9501], ["O", 0.5685, 0.4704, 0.9381], ["O", 0.1453, 0.3172, 0.7111], ["Al", 0.4886, 0.4873, 0.8431], ["N", 0.3881, 0.9989, 0.9394], ["O", 0.8875, 0.7313, 0.7139], ["O", 0.736, 0.6081, 0.4768], ["O", 0.0676, 0.4231, 0.6039], ["Al", 0.368, 0.939, 0.8208], ["Al", 0.453, 0.3224, 0.6207], ["O", 0.8858, 0.8471, 0.4667], ["Al", 0.1481, 0.4977, 0.9006], ["O", 0.3248, 0.4891, 0.7229], ["Al", 0.706, 0.1468, 0.7648], ["Al", 0.2661, 0.9724, 0.9013], ["N", 0.0051, 0.5521, 0.5114], ["O", 0.3857, 0.4329, 0.805], ["O", 0.3283, 0.2486, 0.6384]]}, "definitions": "The barrier for holes is the channel's valence edge less the insulator's, and that for electrons is the insulator's conduction edge less the channel's. By our own rule, the glass's valence edge passes over one filled level for every 20 anions, which in oxides usually puts it 0.2 to 0.7 eV under the highest, and with nitrogen can put it further. Its conduction edge passes over up to as many empty levels that are spread over fewer than ten atoms.", "run_times": ["r²SCAN and HSE06 on the channel's crystal in our DFT code (8 atoms): 41 s on 16 vCPUs (AMD EPYC).", "melt, quench and vibrations of the glass with PET-MAD, 6 runs (124 atoms): 1,336 to 3,092 s each on 4 vCPUs (AMD EPYC, Intel Xeon).", "r²SCAN relaxation of the glass in our DFT code, 6 runs (124 atoms): 96 to 401 s each on 16 vCPUs (AMD EPYC, Intel Xeon).", "levels of the glass in our DFT code, once with HSE06 and twice with dielectric-dependent PBE0, 6 runs (124 atoms): 102 to 258 s each on 16 vCPUs (AMD EPYC, Intel Xeon).", "melt and quench of the insulator on the channel with PET-MAD, 10 runs (260 atoms): 708 to 3,206 s each on 16 vCPUs (AMD EPYC, Intel Xeon).", "r²SCAN relaxation of the stack in our DFT code, 10 runs (260 atoms): 185 to 437 s each on 16 vCPUs (AMD EPYC, Intel Xeon)."]}